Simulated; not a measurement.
{"formula": "Sr2Ta2O7", "space_group": "Cmc2_1", "property": "spontaneous polarisation and its reversal", "method": {"name": "r²SCAN, by the Berry phase along a path from a relaxed non-polar structure, at 0 K", "program": "The DFT code, with our own scripts for that structure, the path, the branch and the barrier", "known_error": "In our tests on 22 ferroelectric phases, the polarisation at 0 K was typically 28% from the one measured at finite temperature and usually too high, by half or more in all five with barriers under 5 meV per atom. At worst it was 6.6 times the measured one in SrBi₂Ta₂O₉ and 3.5 times in Sn₂P₂S₆, or 1.9 and 2.3 times other published values, which we took up only after seeing those misses. No measurement tests the barrier or the field."}, "notes": ["The polarisation is the change from the reference, a non-polar structure halfway to the reversed crystal, on the one branch that the Berry phase follows over 6 points of a path from there to the crystal, which are interpolated and not relaxed. It is the charge that this route carries, and one that moves other atoms, or turns whole molecules, can give another size or the opposite sign.", "The reference was relaxed with its symmetry held, and is given with its own axes, origin and order of sites.", "The shifts of the crystal's sites run from the reference to the crystal, and are measured from the mean of the O atoms.", "The values leave out spin–orbit coupling.", "The remaining notes are on the crystal's structure and ground state.", "In a wide-gap oxide of Ti, V, Nb, Ta, Mo or W, the gap in r²SCAN is typically 0 to 15% below the measured edge of absorption, by our tests."], "caution": "Some of these results are doubtful; see the notes after them.", "structure": {"cell": {"a": 3.959, "b": 27.291, "c": 5.7}, "sites": [["Sr", "4a", 0, 0.0533, 0], ["Sr", "4a", 0, 0.2133, 0.4835], ["Ta", "4a", 0, 0.3402, 0.4918], ["Ta", "4a", 0, 0.4449, 0.9975], ["O", "4a", 0, 0.0471, 0.501], ["O", "4a", 0, 0.1494, 0.9979], ["O", "4a", 0, 0.292, 0.7231], ["O", "4a", 0, 0.2954, 0.2468], ["O", "4a", 0, 0.3985, 0.7515], ["O", "4a", 0, 0.403, 0.267], ["O", "4a", 0, 0.4978, 0.7411]], "relaxed_in": "r²SCAN", "starting_structure": "a calculated one from the Materials Project"}, "values": {"spontaneous_polarisation_μC_per_cm2": 3.8, "switching_barrier_upper_bound_meV_per_atom": 0.0, "polar_well_depth_upper_bound_meV_per_atom": 0.0, "ideal_switching_field_upper_bound_MV_per_cm": null, "its_components_along_the_axes_μC_per_cm2": {"c": -3.8}, "quanta_between_branches_μC_per_cm2": {"c": 29.7}, "shifts_along_the_polarisation_Å": {"Sr1": -0.02, "Sr2": 0.08, "Ta1": 0.03, "Ta2": 0.0, "O1": -0.02, "O2": -0.01, "O3": 0.07, "O4": 0.07, "O5": -0.07, "O6": -0.07, "O7": 0.03}, "reference_band_gap_eV": 3.48, "reference_energy_above_the_crystal_meV_per_atom": 0.0, "reference_structure": {"space_group": "Cmcm", "cell": {"a": 3.958, "b": 27.315, "c": 5.702}, "sites": [["Sr", "4c", 0, 0.2865, 0.25], ["Sr", "4c", 0, 0.5533, 0.25], ["Ta", "4c", 0, 0.1597, 0.25], ["Ta", "4c", 0, 0.945, 0.25], ["O", "4a", 0, 0, 0], ["O", "4c", 0, 0.453, 0.25], ["O", "4c", 0, 0.6493, 0.25], ["O", "8f", 0, 0.0992, 0.008], ["O", "8f", 0, 0.2063, 0.0119]]}}, "ground_state": {"method": "r²SCAN", "program": "dft", "energy_above_hull_meV_per_atom": 0, "magnetic_order": "none"}, "notes_on_the_results": {"notes": ["The energy hardly changes along the path, so the calculation can't tell whether the crystal is polar at all.", "No switching field is given, since that needs a clear barrier, and a polarisation that is sizeable and grows steadily all along the path.", "The path has a gap at every point that was calculated."]}, "run_times": {"this_property": ["r²SCAN relaxation (22 atoms, 40 k-points, 5 steps): 53 s on 16 vCPUs (Intel Xeon).", "r²SCAN single point (22 atoms, 160 k-points): 20 s on 16 vCPUs (Intel Xeon).", "r²SCAN single point with band energies (22 atoms, 40 k-points, bands at 62 k-points): 52 s on 16 vCPUs (Intel Xeon).", "r²SCAN single point with band energies (22 atoms, 40 k-points, bands at 16 k-points): 19 s on 4 vCPUs (Intel Xeon).", "r²SCAN single point with Berry-phase polarisation, 6 runs (22 atoms, 245 k-points): 41 s to 2.0 min each on 16 vCPUs (Intel Xeon), summing to 6.9 min.", "Together these used 2.4 vCPU-hours."]}}